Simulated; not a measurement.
{"formula": "Mg3IrAg2In3", "space_group": "P-62m", "property": "plasma frequency and Fermi velocity", "method": {"name": "r²SCAN", "program": "The DFT code and BoltzTraP2 26.3.1", "known_error": "In our tests on 28 metals, its plasma frequencies missed the measured ones by 13% in the median and were mostly too high, most of all in the magnets Fe and FeSn, at 1.7 and 2.6 times the measured."}, "notes": ["BoltzTraP2 interpolated the bands from 285 irreducible k-points. The sums over the Fermi surface are at 300 K, without spin–orbit coupling. The plasma frequency is Drude's, unscreened. All electrons are taken to have one mean free path λ, which isn't calculated. Correlations that make electrons heavier are left out."], "structure": {"cell": {"a": 7.889, "c": 3.231}, "sites": [["Mg", "3f", 0.2685, 0, 0], ["Ir", "1b", 0, 0, 0.5], ["Ag", "2c", "1/3", "2/3", 0], ["In", "3g", 0.6352, 0, 0.5]], "relaxed_in": "r²SCAN", "starting_structure": "a calculated one from the Alexandria database"}, "values": {"plasma_frequency_eV": 4.59, "rms_fermi_velocity_1e5_m_per_s": 7.15, "resistivity_times_mean_free_path_1e-16_ohm_m2": 19.4, "lowest_plasma_frequency_eV": 3.78, "highest_plasma_frequency_eV": 4.95, "resistivity_times_mean_free_path_along_best_axis_1e-16_ohm_m2": 17.2, "resistivity_times_mean_free_path_along_worst_axis_1e-16_ohm_m2": 25.8}, "ground_state": {"method": "r²SCAN", "program": "dft", "energy_above_hull_meV_per_atom": 34, "magnetic_order": "none"}, "notes_on_the_results": {"notes": ["The plasma frequency is 4.95 eV in the ab plane and 3.78 along c, with a root mean square of 4.59. On their own k-mesh, these sums have 0.31 states per eV and atom at the Fermi level.", "The resistivity times λ is 17.2 × 10⁻¹⁶ Ω m² in the ab plane and 25.8 along c, with a harmonic mean of 19.4."]}, "run_times": {"this_property": ["r²SCAN single point with band energies (9 atoms, 300 k-points, bands at 56 k-points): 20 s on 4 vCPUs (AMD EPYC).", "r²SCAN single point with band energies, 4 runs (9 atoms, 300 k-points): from 10 s (bands at 132 k-points) to 24 s (bands at 320 k-points) on 16 vCPUs (AMD EPYC), summing to 70 s.", "BoltzTraP2, band interpolation and Boltzmann transport, 3 runs (9 atoms, 6 bands): from 10 s (56 irreducible k-points) to 12 s (285 irreducible k-points) on 4 vCPUs (Intel Xeon), summing to 32 s.", "Together these used 22 vCPU-minutes."]}}